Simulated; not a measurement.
{"formula": "UO2Cl2·H2O", "space_group": "P2_1/m", "property": "refractive index and optical absorption", "method": {"name": "r²SCAN+rVV10 by independent particles, moved to HSE06's gap, without excitons, local fields, phonons or spin–orbit coupling", "program": "dft", "known_error": "In our tests on 54 crystals with direct gaps over 1.2 eV, it missed the refractive index measured below the gap by 3% on average, while Abbe numbers were about a quarter too high, and absorption near the edge was often only half the measured."}, "notes": ["The onsets share the error of HSE06's gap.", "Coordinates of k are in the reciprocal axes of the conventional cell.", "The remaining notes are on the crystal's structure and ground state.", "Where empty 5f levels set the gap, that in r²SCAN+rVV10 can be far narrower than a hybrid functional's, and we haven't tested it against measurement.", "With spin–orbit coupling a gap in r²SCAN+rVV10 is usually too narrow, so it needn't be nearer the real one than the gap without."], "caution": "Some of these results are doubtful; see the notes after them.", "values": {"refractive_index_at_long_wavelengths": 1.76, "electronic_permittivity": 3.11, "refractive_index_at_589_nm": 1.8, "refractive_index_at_589_nm_by_polarisation": {"at 28° from c": 1.76, "at 19° from a": 1.79, "along b": 1.85}, "birefringence_at_long_wavelengths": 0.08, "birefringence_at_589_nm": 0.093, "abbe_number": 30, "onset_of_direct_absorption_at_1_per_μm_eV": 4.45, "onset_above_band_gap_eV": 0.22, "onset_of_direct_absorption_at_10_per_μm_eV": 4.61, "direct_absorption_at_589_nm_per_μm": 0, "efficiency_of_an_ideal_solar_cell_0.5_μm_thick_by_direct_absorption_percent": 0.0}, "measured": ["Measured on UO2Cl2(H2O) (phase not stated): refractive index 1.7 (at 589 nm, greatest principal value).", "Measured on UO2Cl2(H2O) (phase not stated): refractive index 1.672 (at 589 nm, least principal value).", "Measured on UO2Cl2(H2O) (phase not stated): refractive index 1.676 (at 589 nm, middle principal value)."], "structure": {"cell": {"a": 5.359, "b": 8.633, "c": 5.882, "beta": 99.22}, "sites": [["U", "2e", 0.0642, 0.25, 0.0969], ["O", "2e", 0.3237, 0.25, 0.9499], ["O", "2e", 0.338, 0.25, 0.4729], ["O", "2e", 0.8043, 0.25, 0.243], ["H", "4f", 0.4259, 0.1609, 0.5469], ["Cl", "4f", 0.1868, 0.5522, 0.2435]], "relaxed_in": "r²SCAN+rVV10", "starting_structure": "a calculated one from the Materials Project"}, "ground_state": {"method": "r²SCAN+rVV10", "program": "dft", "energy_above_hull_meV_per_atom": 6, "magnetic_order": "none"}, "notes_on_the_results": {"notes": ["Every transition is moved up by 1.78 eV, which makes the least direct gap 4.27 eV, as in HSE06. The band gap in HSE06 is 4.23 eV, and without phonons nothing is absorbed between the two.", "The transition across r²SCAN+rVV10's least direct gap, at the zone-boundary point k = (0.5, 0, 0), is forbidden or nearly so: its Kane energy 2|p|²/m is under 0.01 eV. No transition at that point up to 3.0 eV higher has a mean Kane energy of 1 eV.", "Some polarisation reaches 1 per μm at 4.41 eV, and at 4.91 eV all of them do, a spread of 0.50 eV. The first polarisation lies at 46° from a and the last at 26° from a, 73° apart.", "Up to 11 eV, the mean ε₂, smoothed by 0.1 eV, has peaks of 3.7 at 4.9 eV, 0.69 at 6.5 eV, 0.81 at 7.4 eV and 4.7 at 9.9 eV.", "Local fields would lower the index and the absorption most for light polarised perpendicular to its chains. With an empty 5f shell, the real absorption can begin far under HSE06's gap. UO₃'s begins about 1 eV under it (Wei et al., Chem. Sci. 16, 6744, 2025), and uranyl salts absorb from 2.5 eV (Skrodzki et al., Sci. Rep. 8, 11629, 2018), though our HSE06 gives UO₂F₂ a gap of 5.0 eV. If p, d or f levels of uranium form a band edge, spin–orbit coupling mixes them, which can brighten a weak or forbidden transition, though not one that parity forbids, and can shrink the spread between polarisations. r²SCAN+rVV10 misplaces the f levels of uranium, so the transitions from or to them are unreliable.", "Spin–orbit coupling, which is left out, narrows the least direct gap by 0.40 eV, and may move the onsets by as much.", "A uranyl group also absorbs light from about 2.5 eV (Skrodzki et al., 2018, Sci. Rep. 8, 11629), by an excitation within the group, which a band gap leaves out."]}, "run_times": {"this_property": ["HSE06 single point with band energies (16 atoms, 40 k-points, bands at 6 k-points): 1.7 min on 16 vCPUs (Intel Xeon).", "r²SCAN+rVV10 single point with independent-particle optics (16 atoms, 60 k-points, 30-point k-mesh for the optics, 127 bands, k·p interpolation between the k-points): 2.0 min on 4 vCPUs (Intel Xeon).", "r²SCAN+rVV10 single point with independent-particle optics (16 atoms, 60 k-points, 1 k-point for the optics, 49 empty bands): 66 s on 4 vCPUs (Intel Xeon).", "Together these used 40 vCPU-minutes."]}}